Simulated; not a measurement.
{"reaction": "Ti(SiH3)(OMe)3 → Ti(OMe)3 + SiH3", "what": "Loss of SiH3 from trimethoxo(silyl)titanium as a radical, in the gas", "ligands": {"SiH3": "silyl", "OMe": "methoxo"}, "about": "Each species is calculated as one uncharged molecule in vacuum, in its lowest form found, whatever its form in a real solid, liquid or vapour. Molecules are chosen to fill series, and some have never been made.", "series": ["Loss of SiH3 from M(SiH3)(OMe)3 as a radical, in the gas", "Loss of X from Ti(OMe)3X as a radical, in the gas", "Loss of SiH3 from Ti(SiH3)Z3 as a radical, in the gas"], "method": {"program": "The DFT code, in Gaussian basis sets, with all electrons and scalar relativity (X2C).", "structures": "Shapes, conformers and spins were searched with the learned potential OrbMol-v2. The lowest few of each spin were then relaxed in PBE0-D3(BJ), which also gave the harmonic vibrations. That used x2c-TZVPPall on C and H, and the energies' basis on other atoms.", "energies": "Single points on those structures, each with a search for lower electronic states, in x2c-TZVPPall (quadruple zeta from K on) with added diffuse functions, and with no counterpoise correction. Open shells are unrestricted, and so is a singlet where that lowers it. Each species has the spin that is lowest in ωB97M-V, which is the main method. ωB97M(2) is a double hybrid. Its second-order term can fail badly for a partly filled d shell, above all in the first row.", "CCSD(T)": "On restricted Hartree–Fock orbitals, in x2c-TZVPPall, plus MP2's change on going to x2c-QZVPPall with added diffuse functions. Hf to Hg instead have cc-pwCVTZ-PP and cc-pwCVQZ-PP, with core potentials. The valence is correlated, with any shells just under it, and the rest is frozen. It isn't extrapolated to a complete basis.", "thermal_terms": "An ideal gas at 1 bar, of rigid rotors with PBE0-D3(BJ)'s unscaled harmonic vibrations. The entropy of modes under about 100 cm⁻¹ is damped by Grimme's formula. Only one conformer counts, so entropies and free energies of floppy molecules are rough. All the methods share these terms, and the spin–orbit shift.", "charges_and_bond_orders": "Intrinsic charges and spin populations come from the DFT code's own form of intrinsic atomic orbitals, and bond orders are Wiberg–Mayer indices in similar orbitals.", "spin_orbit_coupling": "Only degenerate radicals' first-order lowering is counted, from their PBE0 orbitals, or for a free atom from the DFT code's built-in PBE atom."}, "check_against_measurements": "This reaction counts as unchecked, as the check had too few cases like it. On 30 measured transition metals' bond enthalpies (nearly all to F, Cl or methyl, and none of them to Zr or Hf), ωB97M-V is off by a mean of 18 kJ/mol (4.8%), and passes the marks that were set beforehand.", "check_of_the_search": "Of 139 random reactions that were searched again, with 2.5 times the effort and other random starts, 0 of 263 species and 2 of 32 saddles came out over 4 kJ/mol lower. The largest fall in a barrier was 41 kJ/mol (13%). The reaction enthalpies moved by a mean of 0.1 kJ/mol (0.04%). That leaves out 1 whose repeat hadn't ended.", "products_less_reactants": {"enthalpy_at_298_K_kJ_per_mol": {"ωB97M-V": 193.9, "PBE0-D3(BJ)": 196.6, "r²SCAN-D4": 205.1, "ωB97M(2)": 207.5, "CCSD(T)": 208.8}, "agreement": "The 5 values agree on its sign. They span 15 kJ/mol, or 8% of ωB97M-V's.", "its_parts_kJ_per_mol": {"ωB97M-V electronic energy": 201.8, "spin–orbit shift": 0.0, "PBE0-D3(BJ) zero-point energy": -9.8, "heating to 298 K": 1.8}, "PBE0-D3(BJ)_entropy_at_298_K_J_per_mol_K": 171, "ωB97M-V_Gibbs_energy_at_1_bar_kJ_per_mol": {"298 K": 143, "500 K": 106, "700 K": 70}, "D3(BJ)_dispersion's_part_of_PBE0's_value_kJ_per_mol": 10.8}, "the_broken_bond_in_PBE0-D3(BJ)": {"ligand": "SiH3", "distances_Å": {"Ti–Si": 2.58}, "bond_order": 0.87, "relaxed_force_constant_N_per_m": 111, "ligand's_intrinsic_charge_e": -0.3, "ligand's_Bader_charge_e": -0.35, "electronic_energy_to_part_the_unrelaxed_fragments_kJ_per_mol": 226, "their_relaxation_afterwards_kJ_per_mol": {"the rest": -17, "the ligand": -5}}, "ceilings_on_the_rate": {"method": "A rough ceiling, as no path was searched: the equilibrium constant, times the rate at which the two products would rejoin if every collision of hard spheres 5 Å across did so, and at most kT/h. A barrier to rejoining, a change of spin or the need to line up makes the real rate lower, perhaps by powers of ten. It's the forward rate alone, in the high-pressure limit, so a small molecule at a reactor's pressure can be far slower, and a surface far faster. The rates aren't checked against measurements, and an error of 10 kJ/mol changes one 8-fold at 300 °C. The methods share their entropies, whose error can be tenfold too, and isn't in the spread.", "200 °C": {"log10_of_the_rate_per_s": {"ωB97M-V": -2.4, "PBE0-D3(BJ)": -2.7, "r²SCAN-D4": -3.6, "ωB97M(2)": -3.9, "CCSD(T)": -4.0}, "spread_across_methods_in_powers_of_ten": 1.7, "in_ωB97M-V": {"set_by": "the products' parting", "ΔH_kJ_per_mol": 192, "log10_of_the_prefactor_of_exp(−ΔH/RT)_per_s": 18.8}}, "300 °C": {"log10_of_the_rate_per_s": {"ωB97M-V": 1.3, "PBE0-D3(BJ)": 1.1, "r²SCAN-D4": 0.3, "ωB97M(2)": 0.1, "CCSD(T)": 0.0}, "spread_across_methods_in_powers_of_ten": 1.4, "in_ωB97M-V": {"set_by": "the products' parting", "ΔH_kJ_per_mol": 191, "log10_of_the_prefactor_of_exp(−ΔH/RT)_per_s": 18.7}}, "400 °C": {"log10_of_the_rate_per_s": {"ωB97M-V": 4.0, "PBE0-D3(BJ)": 3.7, "r²SCAN-D4": 3.1, "ωB97M(2)": 2.9, "CCSD(T)": 2.8}, "spread_across_methods_in_powers_of_ten": 1.2, "in_ωB97M-V": {"set_by": "the products' parting", "ΔH_kJ_per_mol": 189, "log10_of_the_prefactor_of_exp(−ΔH/RT)_per_s": 18.6}}}, "species": [{"species": "Ti(SiH3)(OMe)3", "name": "trimethoxo(silyl)titanium", "formula": "C3H12O3SiTi", "spin": "singlet", "starts_relaxed": {"by the learned potential": 32, "by DFT, until clearly higher": 1}, "in_PBE0-D3(BJ)": {"bonds_to_the_centre": [{"ligand": "SiH3", "count": 1, "distances_Å": {"Ti–Si": 2.58}, "bond_order": 0.87, "relaxed_force_constant_N_per_m": 111, "ligand's_intrinsic_charge_e": -0.3}, {"ligand": "OMe", "count": 3, "distances_Å": {"Ti–O": 1.765}, "bond_order": 1.03, "relaxed_force_constant_N_per_m": 431, "ligand's_intrinsic_charge_e": -0.33}], "angles_degrees": {"O–Ti–O": [116], "O–Ti–Si": [101]}, "centre's_charge_e": {"intrinsic": 1.29, "Bader": 2.06}, "dipole_moment_D": 3.41, "highest_filled_level_eV": -6.6, "orbital_gap_eV": 5.6, "zero_point_energy_kJ_per_mol": 391.1, "entropy_at_298_K_J_per_mol_K": 514, "strongest_harmonic_infrared_bands_[cm⁻¹,km/mol]": [[642, 183], [846, 353], [1227, 1473], [2165, 253], [3017, 291]], "atoms_Å": "Ti 0.000 0.000 0.000; Si -1.760 -0.334 1.857; H -1.449 0.451 3.091; H -3.133 0.083 1.435; H -1.876 -1.760 2.292; C -1.168 -1.727 -2.361; O -0.661 -1.005 -1.291; H -1.363 -1.068 -3.213; H -0.461 -2.502 -2.671; H -2.107 -2.209 -2.074; C 2.624 -1.089 1.363; O 1.459 -0.603 0.789; H 3.365 -0.290 1.462; H 3.050 -1.890 0.751; H 2.410 -1.489 2.358; C -0.101 3.116 -0.456; O -0.087 1.745 -0.246; H -0.578 3.355 -1.411; H -0.659 3.610 0.345; H 0.918 3.514 -0.463"}}, {"species": "Ti(OMe)3", "name": "trimethoxotitanium", "formula": "C3H9O3Ti", "spin": "doublet", "⟨S²⟩_in_ωB97M-V": 0.752, "starts_relaxed": {"by the learned potential": 32, "by DFT, until clearly higher": 1}, "in_PBE0-D3(BJ)": {"bonds_to_the_centre": [{"ligand": "OMe", "count": 3, "distances_Å": {"Ti–O": 1.791}, "bond_order": 0.95, "relaxed_force_constant_N_per_m": 405, "ligand's_intrinsic_charge_e": -0.42}], "angles_degrees": {"O–Ti–O": [120]}, "centre's_charge_e": {"intrinsic": 1.25, "Bader": 1.92}, "centre's_intrinsic_spin_population": 1.07, "dipole_moment_D": 0.03, "highest_filled_level_eV": -5.28, "orbital_gap_eV": 4.35, "zero_point_energy_kJ_per_mol": 325.9, "entropy_at_298_K_J_per_mol_K": 468, "strongest_harmonic_infrared_bands_[cm⁻¹,km/mol]": [[206, 29], [620, 308], [1226, 1595], [3004, 346], [3072, 224]], "atoms_Å": "Ti 0.000 0.000 0.000; C -2.949 -1.004 0.613; O -1.660 -0.564 0.366; H -2.949 -1.786 1.380; H -3.402 -1.415 -0.295; H -3.578 -0.181 0.968; C 1.342 -0.716 -2.787; O 0.753 -0.405 -1.573; H 0.824 -1.552 -3.268; H 2.392 -0.996 -2.649; H 1.306 0.144 -3.464; C 1.593 1.722 2.140; O 0.903 0.973 1.202; H 1.479 2.792 1.937; H 2.661 1.483 2.119; H 1.217 1.525 3.150"}}, {"species": "SiH3", "name": "silyl radical", "formula": "H3Si", "smiles": "[SiH3]", "spin": "doublet", "⟨S²⟩_in_ωB97M-V": 0.751}], "run_times": ["search over shapes, conformers and spins, with the learned potential OrbMol-v2, 3 runs (4 to 20 atoms): 11 to 115 s each on 4 vCPUs (AMD EPYC).", "PBE0-D3(BJ) relaxations and vibrations, in the DFT code, 2 runs (16 to 20 atoms): 177 to 222 s each on 8 vCPUs (AMD EPYC).", "single points in four functionals, with PBE0's charges and bond orders, in the DFT code, 2 runs (16 to 20 atoms): 165 to 204 s each on 8 vCPUs (AMD EPYC, Intel Xeon).", "PBE0-D3(BJ) relaxations and vibrations, in the DFT code (4 atoms): 9 s on 4 vCPUs (AMD EPYC).", "single points in four functionals, with PBE0's charges and bond orders, in the DFT code (4 atoms): 11 s on 4 vCPUs (AMD EPYC).", "CCSD(T) in a triple-zeta basis, and MP2 in a quadruple-zeta one, in the DFT code, 2 runs (16 to 20 atoms): 557 to 926 s each on 32 vCPUs (AMD EPYC, Intel Xeon).", "CCSD(T) in a triple-zeta basis, and MP2 in a quadruple-zeta one, in the DFT code, in which at least one calculation stopped for want of memory (16 atoms): 215 s on 16 vCPUs (AMD EPYC).", "CCSD(T) in a triple-zeta basis, and MP2 in a quadruple-zeta one, in the DFT code (4 atoms): 4 s on 4 vCPUs (AMD EPYC).", "PBE0-D3(BJ) single points of the two unrelaxed fragments, in the DFT code (16 atoms): 25 s on 4 vCPUs (AMD EPYC)."]}